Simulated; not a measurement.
{"film": "amorphous ZnSnO₃", "guest": "Cs", "charge": "+1", "method": "Plane-wave PAW DFT in our DFT code, at Γ, in fixed periodic cells with one added atom of the guest. Many starts were proposed by a learned potential, and r²SCAN found every structure here, with a cutoff of 330 eV, coarse grids and a held total spin. Energies are single points at those structures, with a free spin and the program's search for lower electronic states, in r²SCAN, r²SCAN+rVV10 and PBEsol at 570 eV, and in HSE06 and DD-PBE0 at 510 eV. (The cutoffs are smooth, and the program's warnings quote their upper ends, 10% higher.) Another method may prefer another site, spin or path than r²SCAN's. DD-PBE0 is PBE0 with 1/ε∞ of exact exchange, here 0.24. A full shell with a wide gap was tested for a magnetic state only in r²SCAN. There is no spin–orbit coupling, and no thermal or zero-point term. A cell's highest filled and lowest empty Kohn–Sham levels are given where they lie at the guest, shifted for its images, which can put them outside the gap.", "cells": "The film is modelled by 6 periodic cells, with no surface, which were chosen from 8 for a low energy and a wide gap. First the learned potential PET-MAD-S 1.6 quenched them from the melt at a median rate of about 60 K/ps, with springs to keep hot anions from pairing. r²SCAN, in an earlier build of our DFT code, then aged each by keeping whichever of over 100 local disturbances lowered it, and r²SCAN+rVV10 relaxed it to zero stress. This record uses 2 of them.", "check_against_measurements": "This film and charge haven't been checked. In the method's main check, which it missed, singly charged ions' barriers in SiO₂ and As₂Se₃ were about a quarter too low. Six looser comparisons were from 56% too low to 31% too high, and four disputed or doubtful measurements were missed by factors of 2 to 9.", "known_errors": "Cells' barriers scatter by a median 21% of their mean. A missed chain leaves a barrier too high, and a missed site too low. Searched twice as hard from another seed, 11 barriers under 2.8 eV moved by a mean of 7% (37% at worst). Higher ones are usually too high: 11 moved by a mean of 12% (39% at worst), mostly downwards. The RPA, at r²SCAN's structures, differed from 113 full shells' barriers by a mean of 4%, and VASP's r²SCAN from 14 barriers by 1%. In cells four times as large, 9 barriers at charge +1 moved by a mean of 1.4%, and 3 other saddles weren't found again. Real films have rarer and deeper traps, and other defects, than a few small cells do.", "film_alone": {"atoms_in_a_cell": {"O": 63, "Sn": 21, "Zn": 21}, "density_g_per_cm3": 6.42, "r²SCAN_permittivity_at_Γ_as_a_median_of_three_cells": {"static": 15.03, "optical": 4.12}, "gap_at_Γ_eV": {"r²SCAN": 1.27, "r²SCAN+rVV10": 1.23, "PBEsol": 0.72, "HSE06": 2.41, "DD-PBE0": 3.04}}, "definitions": "A cell's barrier is the highest top on the lowest chain of hops found that takes the guest from its lowest site to a site at least 10 Å away, and counts from the lowest site. The search, in r²SCAN, pulled the guest from the low sites in many directions, ran elastic bands between some of them, converged the saddles that mattered, and relaxed to both sides of each. The other methods were run only at the first site and r²SCAN's one or two highest tops, so they can miss their own highest. It's that atom's own barrier, with no field and no other defect. The charge is the whole cell's, and the barrier has no correction for its images. The film's strain energy is that of its atoms as they stand, with the guest taken away, over the untouched film. Its lasting change compares the last site with the first, each emptied and relaxed. Two of the film's atoms count as bonded up to 0.33 Å over their covalent radii's sum, unless both are Si, Ge, B or P and they share two or more N, O or C neighbours. A bond is listed as broken or made only if their distance also changes by over 0.5 Å, and a metal's contacts with metals, Si or Ge aren't listed.", "this_charge's_mean_energy_over_the_stablest_at_mid-gap_eV": {"r²SCAN": 0.0, "HSE06": 0.0}, "methods_spread_percent_of_r²SCAN's": 9, "methods_agree_on_the_cells'_order": true, "rates": {"about": "log₁₀ of the rate a second of such a move, from each method's mean barrier, with an assumed prefactor of 10¹³ a second, no field, and the film and the charge unchanged. An error of 0.2 eV is 1.5 powers of ten at 400 °C.", "100 °C": {"r²SCAN": -47.6, "r²SCAN+rVV10": -48.2, "PBEsol": -42.9, "HSE06": -45.3, "DD-PBE0": -45.8, "r²SCAN's_slowest_and_fastest_cells": [-49.0, -46.2]}, "400 °C": {"r²SCAN": -20.6, "r²SCAN+rVV10": -20.9, "PBEsol": -18.0, "HSE06": -19.3, "DD-PBE0": -19.6, "r²SCAN's_slowest_and_fastest_cells": [-21.4, -19.8]}}, "by_cell": {"cell 1": {"search": "7 paths that a learned potential proposed, 173 pulls and 5 bands met 111 sites and 28 converged saddles, in 11,411 force calls, of which the last 5,256 gained little or nothing.", "r²SCAN": {"lowest_site": {"film's_bonds_changed": {"broken": {"Zn–O": 6, "Sn–O": 1}, "made": {"Zn–O": 9, "Sn–O": 1}}, "neighbours_Å": "O 2.80, O 2.91, O 2.93, O 2.95, O 2.99, O 3.03, O 3.04, Sn 3.08, Zn 3.14, O 3.24, O 3.60", "guest's_Bader_charge_e": 0.83, "cell's_moment_μB": 0, "film's_strain_energy_eV": 2.89, "atoms_within_3.6_Å_of_the_guest_xyz": "O -0.23 -1.53 2.33; O 0.10 1.85 2.25; O 0.63 2.61 -1.18; O -2.13 2.04 0.02; O 1.91 -0.36 -2.28; O -0.24 -2.96 -0.62; O -2.56 -1.54 0.54; Sn 1.26 -2.21 -1.75; Zn -0.45 0.21 3.09; Zn 0.87 2.92 0.75; O -1.57 0.99 -2.66; O 2.31 -2.50 -0.05; Sn -1.31 2.75 -1.70; O -2.45 0.67 2.40; Zn 1.77 1.70 -2.54; Zn -1.98 -2.68 -1.22"}, "highest_top": {"distance_from_the_lowest_site_Å": 8.7, "film's_bonds_changed_since_then": {"broken": {"Zn–O": 12, "Sn–O": 5}, "made": {"Sn–O": 5, "Zn–O": 13}}, "neighbours_Å": "Zn 2.63, O 2.63, O 2.65, O 2.66, O 2.92, Sn 2.94, O 2.99, O 3.06, O 3.12", "guest's_Bader_charge_e": 0.8, "cell's_moment_μB": 0, "film's_strain_energy_eV": 5.41, "atoms_within_3.6_Å_of_the_guest_xyz": "Zn 0.80 -2.37 -0.81; O -0.80 1.32 2.12; O 1.94 -0.66 -1.69; O -1.27 -1.72 -1.59; O 2.66 0.68 1.00; Sn -1.73 2.29 0.67; O -2.86 0.89 -0.08; O -0.37 -2.94 0.68; O 2.02 -2.14 0.80; O -0.61 0.61 -2.94; Zn -2.83 -0.79 -0.89; Sn 1.23 1.46 2.45; O -0.75 2.90 -0.89; Zn 1.32 0.64 -2.96; O 1.63 -0.45 3.07"}, "hops": [{"top_eV": 3.27, "top_is": "the highest point of a pull or a band, as no saddle converged", "neighbours_at_the_top_Å": "O 2.52, O 2.56, Zn 2.64, O 2.69, O 2.90, Zn 3.00, O 3.01, O 3.05, O 3.21", "next_site_eV": 1.3, "neighbours_there_Å": "O 2.63, Zn 2.67, O 2.68, O 2.82, O 2.85, O 2.94, O 2.97, O 3.20, O 3.23", "guest_moves_Å": 1.6, "film's_largest_move_Å": 2.2, "lesser_sites_passed": 1}, {"top_eV": 1.81, "neighbours_at_the_top_Å": "O 2.61, O 2.66, Zn 2.71, O 2.79, O 2.88, O 2.88, O 2.94, O 2.95, Zn 3.04, Zn 3.20", "next_site_eV": 1.18, "neighbours_there_Å": "O 2.60, O 2.69, O 2.72, Zn 2.77, Zn 2.89, O 2.90, Zn 2.95, O 2.97, O 3.00, O 3.25, O 3.42", "guest_moves_Å": 2.2, "film's_largest_move_Å": 1.8}, {"top_eV": 3.19, "neighbours_at_the_top_Å": "O 2.41, O 2.68, O 2.69, O 2.77, Zn 2.79, O 2.94, Zn 2.97, Zn 3.02, Zn 3.05, O 3.42", "next_site_eV": 0.5, "neighbours_there_Å": "O 2.72, O 2.72, O 2.85, O 2.92, O 2.96, O 3.00, O 3.11, Zn 3.14, O 3.15, Zn 3.20, O 3.31", "guest_moves_Å": 3.3, "film's_largest_move_Å": 1.9, "lesser_sites_passed": 1}, {"top_eV": 2.39, "neighbours_at_the_top_Å": "O 2.67, O 2.69, O 2.75, Zn 2.80, O 2.81, O 2.91, Zn 2.95, Zn 2.97, O 3.00, Sn 3.10, O 3.66", "next_site_eV": 1.08, "neighbours_there_Å": "O 2.64, O 2.75, O 2.82, O 2.88, O 2.92, O 2.95, Zn 3.08, O 3.15, O 3.31, O 3.41", "guest_moves_Å": 3.0, "film's_largest_move_Å": 3.4, "lesser_sites_passed": 2}, {"top_eV": 2.01, "neighbours_at_the_top_Å": "O 2.62, O 2.64, O 2.90, O 2.90, O 2.96, O 3.00, O 3.04, O 3.26, O 3.34, Zn 3.40, O 3.56, O 3.67", "next_site_eV": 0.31, "neighbours_there_Å": "O 2.68, O 2.81, O 2.82, O 2.83, O 2.84, O 2.98, Zn 3.08, O 3.15, O 3.22, O 3.23, O 3.57", "guest_moves_Å": 0.5, "film's_largest_move_Å": 1.9}, {"neighbours_at_the_top_Å": "Zn 2.63, O 2.63, O 2.65, O 2.66, O 2.92, Sn 2.94, O 2.99, O 3.06, O 3.12", "next_site_eV": 3.81, "neighbours_there_Å": "O 2.60, O 2.68, O 2.75, O 2.76, Zn 2.80, O 2.81, O 2.87, Zn 2.97, O 2.98, O 3.04, O 3.11, O 3.46", "guest_moves_Å": 4.5, "film's_largest_move_Å": 1.5}], "film's_bonds_changed_at_the_end": {"broken": {"Zn–O": 11, "Sn–O": 4}, "made": {"Sn–O": 5, "Zn–O": 12}}, "lasting_change_in_the_film_eV": 0.16}}, "cell 2": {"search": "4 paths that a learned potential proposed, 179 pulls and 7 bands met 101 sites and 20 converged saddles, in 9,087 force calls, of which the last 4,816 gained little or nothing.", "r²SCAN": {"lowest_site": {"film's_bonds_changed": {"broken": {"Zn–O": 1}, "made": {"Zn–O": 2}}, "neighbours_Å": "O 2.69, O 2.71, O 2.87, O 2.92, O 2.94, O 2.95, O 3.02, Zn 3.07, Zn 3.11, O 3.12, O 3.48", "guest's_Bader_charge_e": 0.81, "cell's_moment_μB": 0, "film's_strain_energy_eV": 1.75, "atoms_within_3.6_Å_of_the_guest_xyz": "O -2.21 -1.38 0.66; O 2.20 1.38 -0.77; O 0.19 -2.69 0.97; O -1.18 2.48 -0.99; O 2.03 0.52 2.06; O -0.06 1.03 -2.77; O 0.30 2.33 1.89; Zn 0.80 -2.75 -1.10; Zn 0.71 2.53 -1.66; O -0.77 -0.37 3.00; Zn -3.19 0.26 0.48; Zn -2.45 -2.01 -1.15; Sn -1.36 -2.09 2.28; Sn 2.31 2.32 1.16; O -3.04 -0.12 -1.68; O 2.18 -1.80 -2.05"}, "highest_top": {"distance_from_the_lowest_site_Å": 8.3, "film's_bonds_changed_since_then": {"broken": {"Sn–O": 3, "Zn–O": 6}, "made": {"Zn–O": 7, "Sn–O": 1}}, "neighbours_Å": "O 2.62, O 2.66, O 2.71, O 2.77, O 2.99, Zn 3.20, O 3.24, O 3.28, O 3.57", "guest's_Bader_charge_e": 0.8, "cell's_moment_μB": 0, "film's_strain_energy_eV": 5.76, "atoms_within_3.6_Å_of_the_guest_xyz": "O 0.05 1.65 2.03; O -2.32 -0.78 -1.06; O 2.20 -0.80 -1.37; O -0.75 2.50 -0.92; O -1.87 -1.14 2.03; Zn 0.98 -1.04 -2.76; Zn -1.22 2.72 0.97; Sn 2.94 1.07 -0.68; Zn -0.94 -2.72 1.40; Zn -3.10 -0.38 0.75; O 3.09 -0.03 0.96; O 0.74 -3.18 0.34; Sn -0.82 0.28 3.24; O -0.53 -0.11 -3.40; O -2.94 1.68 0.94; Zn -2.33 0.46 -2.60; Sn 2.37 -2.58 -0.43; O 0.73 -1.02 3.35"}, "hops": [{"top_eV": 1.62, "neighbours_at_the_top_Å": "O 2.68, O 2.73, O 2.82, O 2.85, O 2.89, O 2.92, Zn 2.95, O 3.16, O 3.17, O 3.32", "next_site_eV": 1.01, "neighbours_there_Å": "O 2.71, O 2.72, O 2.83, O 2.87, Zn 2.93, O 2.96, O 2.96, O 3.01, O 3.12, Zn 3.16, O 3.23, O 3.51", "guest_moves_Å": 0.6, "film's_largest_move_Å": 2.0, "lesser_sites_passed": 1}, {"top_eV": 3.79, "neighbours_at_the_top_Å": "O 2.67, O 2.71, O 2.74, O 2.76, O 2.85, Zn 2.87, O 3.00, O 3.04, O 3.48, Zn 4.00", "next_site_eV": 0.91, "neighbours_there_Å": "O 2.67, O 2.84, O 2.84, O 2.92, O 3.00, O 3.01, Zn 3.07, Zn 3.08, O 3.10, Zn 3.11, O 3.13, Zn 3.18, O 3.27", "guest_moves_Å": 4.9, "film's_largest_move_Å": 2.6, "lesser_sites_passed": 3}, {"top_eV": 3.37, "neighbours_at_the_top_Å": "O 2.70, O 2.73, O 2.74, O 2.81, O 2.82, O 2.85, O 2.92, Zn 2.93, Zn 2.94, Zn 3.02, O 3.51", "next_site_eV": 2.36, "neighbours_there_Å": "O 2.80, O 2.82, O 2.90, O 2.92, Zn 3.00, Zn 3.02, O 3.03, O 3.16, O 3.20, Zn 3.33, O 3.35", "guest_moves_Å": 2.3, "film's_largest_move_Å": 3.3, "lesser_sites_passed": 1}, {"top_eV": 3.58, "neighbours_at_the_top_Å": "O 2.79, Zn 2.82, Zn 2.87, O 2.90, O 2.98, O 3.00, O 3.02, O 3.04, Zn 3.08, O 3.20, O 3.25, Sn 3.26, O 3.33, O 3.36, O 3.48", "next_site_eV": 2.65, "neighbours_there_Å": "O 2.68, O 2.85, O 2.88, O 2.94, Zn 3.01, O 3.06, Zn 3.15, O 3.15, O 3.27, O 3.27, O 3.42, O 3.51", "guest_moves_Å": 0.4, "film's_largest_move_Å": 3.9, "lesser_sites_passed": 1}, {"top_eV": 3.46, "neighbours_at_the_top_Å": "O 2.59, O 2.73, O 2.81, O 2.86, O 2.90, Zn 2.95, O 3.03, Zn 3.09, O 3.09, O 3.38, O 3.48", "next_site_eV": 1.52, "neighbours_there_Å": "O 2.72, O 2.73, O 2.78, O 2.82, O 2.83, O 2.87, Zn 2.94, Zn 3.00, Zn 3.02, O 3.04, O 3.58", "guest_moves_Å": 2.5, "film's_largest_move_Å": 3.7, "lesser_sites_passed": 4}, {"top_eV": 4.59, "neighbours_at_the_top_Å": "O 2.62, O 2.66, O 2.71, O 2.77, O 2.99, Zn 3.20, O 3.24, O 3.28, O 3.57", "next_site_eV": 1.9, "neighbours_there_Å": "O 2.63, O 2.76, O 2.83, O 2.85, O 2.90, O 2.93, Zn 3.01, O 3.05, O 3.25, O 3.38", "guest_moves_Å": 3.3, "film's_largest_move_Å": 2.6, "lesser_sites_passed": 2}], "film's_bonds_changed_at_the_end": {"broken": {"Sn–O": 5, "Zn–O": 3}, "made": {"Sn–O": 4, "Zn–O": 5}}, "lasting_change_in_the_film_eV": 2.38}}}, "doubts": ["Some of these results are doubtful; see the notes after them."], "notes_on_the_results": {"doubts": ["In cell 2 the guest leaves the film damaged, so a lower way probably exists, which may be a collective one."]}, "run_times": ["further relaxations at one charge, in r²SCAN at the searches' cutoff, in our DFT code, 2 runs (106 atoms): 92 to 115 s each on one H100.", "a stretch of the search for hops, in r²SCAN at the searches' cutoff, in our DFT code, 4 runs (106 atoms): 332 to 667 s each on one H100.", "searches for saddles and their ends with a learned potential, and not DFT, 4 runs (106 atoms): 338 to 685 s each on one shared H100.", "saddles from proposed paths, in r²SCAN at the searches' cutoff, in our DFT code, 2 runs (106 atoms): 118 to 213 s each on one H100.", "single points in r²SCAN, with the search for lower states, in our DFT code, 8 runs (105 to 106 atoms): 138 to 418 s each on 8 vCPUs (AMD EPYC 9755).", "single points in r²SCAN, then r²SCAN+rVV10, then PBEsol, with the search for lower states, in our DFT code, 4 runs (106 atoms): 105 to 212 s each on 8 vCPUs (AMD EPYC 9755).", "single points in HSE06, then DD-PBE0, with the search for lower states, in our DFT code, 4 runs (106 atoms): 18 to 44 s each on one H100.", "relaxations of the film with the guest taken out, in r²SCAN at the searches' cutoff, in our DFT code, 2 runs (105 atoms): 320 to 485 s each on 4 vCPUs (AMD EPYC 9755).", "bands that could complete a lower chain, in r²SCAN at the searches' cutoff, in our DFT code (106 atoms): 25 s on one H100."]}